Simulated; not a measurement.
{"formula": "CaFeSi2O6", "space_group": "C2/c", "property": "relaxed structure and ground state", "method": {"name": "r²SCAN+rVV10", "program": "dft", "in_general": "The crystal is relaxed with density functional theory in a plane-wave PAW code, using r²SCAN+rVV10, with spin. That is r²SCAN, a meta-GGA functional, with the nonlocal rVV10 term for dispersion forces. DFT starts from a learned potential's guess (PET-MAD or PET-OMat) where that lies near the starting structure, and from the starting structure too where the guess goes far. A few collinear magnetic orders are tried wherever a moment survives, and the relaxation keeps the starting symmetry unless such an order lowers it. All this is at 0 K, for perfectly ordered crystals, without zero-point energy, spin–orbit coupling or a Hubbard U."}, "structure": {"cell": {"a": 9.821, "b": 8.942, "c": 5.212, "beta": 104.14}, "sites": [["Ca", "4e", 0, 0.1985, 0.25], ["Fe", "4e", 0, 0.5886, 0.25], ["Si", "8f", 0.2115, 0.0939, 0.7681], ["O", "8f", 0.1202, 0.4079, 0.154], ["O", "8f", 0.1359, 0.2487, 0.6751], ["O", "8f", 0.1488, 0.022, 0.0114]], "relaxed_in": "r²SCAN+rVV10", "starting_structure": "a measured one from the Crystallography Open Database", "before_relaxation": {"space_group": "C2/c", "cell": {"a": 9.845, "b": 9.029, "c": 5.245, "beta": 104.78}, "sites": [["Ca", "4e", 0, 0.1997, 0.25], ["Fe", "4e", 0, 0.5925, 0.25], ["Si", "8f", 0.2122, 0.0924, 0.7675], ["O", "8f", 0.1196, 0.4099, 0.1523], ["O", "8f", 0.1372, 0.2464, 0.6768], ["O", "8f", 0.1499, 0.0197, 0.0074]]}}, "values": {"volume_Å3_per_atom": 11.1, "density_g_per_cm3": 3.71, "formation_energy_eV_per_atom": -2.849, "cohesive_energy_eV_per_atom": 6.24, "band_gap_eV": 1.06, "least_direct_gap_eV": 1.06, "magnetic_order": "antiferromagnetic", "net_spin_moment_μB_per_formula_unit": 0.0, "largest_atomic_spin_moment_μB": 3.43}, "measured": ["Measured at 298 K: a = 9.845 Å, b = 9.029 Å, c = 5.245 Å and β = 104.78° (Redhammer, American Mineralogist, 2006; COD 9010072). The relaxed volume is 1.5% smaller. In the measured cell, the relaxed fractional coordinates put every atom within 0.04 Å of its measured place."], "notes_on_the_results": {"notes": ["Relaxed CaFeSi₂O₆: space group C2/c, 20 atoms in the primitive cell, 11.10 Å³ per atom, 3.71 g/cm³", "Neighbours: Ca has 8 O (4 at 2.33, 2 at 2.63 and 2 at 2.66 Å). Fe has 6 O (2 at 2.07, 2 at 2.13 and 2 at 2.15 Å) [FeO₆ octahedron, angles 81 to 94°]. Si has 4 O at 1.59 to 1.69 Å [SiO₄ tetrahedron, angles 104 to 118°]. O1 has 1 Si at 1.60 Å, 2 Fe at 2.13 and 2.15 Å and 1 Ca at 2.33 Å. O2 has 1 Si at 1.59 Å, 1 Fe at 2.07 Å (Si–O–Fe 146°) and 1 Ca at 2.33 Å. O3 has 2 Si at 1.67 and 1.69 Å (135° apart) and 2 Ca at 2.63 and 2.66 Å. The shortest Fe–Fe distance is 3.05 Å, Si–Si 3.10 Å, Ca–Si 3.12 Å, Ca–Fe 3.23 Å and Fe–Si 3.29 Å.", "Formation energy: −2.849 eV per atom, from fcc Ca (space group Fm-3m), ferromagnetic bcc Fe (space group Im-3m), Si (space group Fd-3m) and O₂ molecules.", "Magnetism: antiferromagnetic, with no net moment. Spins are opposed in half of the Fe–Fe pairs at 3.05 Å. The moments within atomic spheres, whose radii are about 0.4 of each atom's shortest bond and so grow with it, are Fe ±3.43; O1 ±0.06 and 0.00; O2 ±0.04 μB.", "This is the lowest state found from 11 collinear starts. On the structure relaxed from parallel spins, rougher runs with fewer k-points give the states these energies in meV per Fe, by the share of Fe–Fe pairs that are opposed: this order (half at 2.96 Å and half at 5.83 Å), −44; none at 2.96 Å and all at 5.83 Å, −1.1; none at 2.96 Å and half at 5.83 Å, −0.6; parallel, 0; all at 2.96 Å and all at 5.83 Å, +29. With each relaxed and with the full k-points, this state lies 74 meV per Fe below parallel spins. The list leaves out further states, from +29 up.", "This order strains the crystal by up to 0.4% and shifts atoms by up to 0.03 Å, which is averaged out in the structure above.", "Band gap (r²SCAN+rVV10): 1.06 eV, direct. That is in the zone of the magnetic cell, which is twice as large as the crystal's primitive cell and folds its bands."]}, "run_times": {"this_calculation": ["r²SCAN+rVV10 single point, 16 runs (spin-polarised): from 9 s (20 atoms, 60 k-points, light settings) to 1.8 min (40 atoms, 100 k-points) on 16 vCPUs, summing to 8.5 min.", "r²SCAN+rVV10 single point (20 atoms, 60 k-points, light settings): 8 s on 4 vCPUs (AMD EPYC).", "r²SCAN+rVV10 relaxation, 4 runs (spin-polarised): from 78 s (20 atoms, 180 k-points, 3 steps) to 5.5 min (40 atoms, 3×3×3 k-mesh, 10 steps) on 16 vCPUs, summing to 11 min.", "r²SCAN+rVV10 single point with band energies, 2 runs (40 atoms, 100 k-points, spin-polarised): 2.3 min (bands at 78 k-points) and 2.4 min (bands at 45 k-points) on 16 vCPUs (AMD EPYC).", "Together these used 6.5 vCPU-hours."]}}